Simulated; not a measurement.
{"formula": "Cs2KScCl6", "space_group": "Fm-3m", "property": "Seebeck coefficient against doping and temperature", "of": {"carriers": "holes"}, "method": {"name": "Boltzmann equation at a constant relaxation time, on HSE06's bands with spin–orbit coupling, as our own script fitted them to its levels and r²SCAN's", "program": "The DFT code and BoltzTraP2 26.3.1", "known_error": "In our only tests with gaps over 1 eV in r²SCAN, on three oxides and TiCoSb, whose gaps reach 2.2 eV, it fell short of all 14 measured coefficients, typically by a third."}, "notes": ["BoltzTraP2 interpolated the bands from 29 k-points that symmetry leaves distinct, and misses further points near the edges by about 1 meV.", "Each mass is that of one parabolic band with as many holes and the same conductivity or Seebeck coefficient.", "While one sign of carrier conducts, the coefficient depends on how the relaxation time changes with energy, and not on its length. The second set of values has scattering in proportion to the density of states, which in doped crystals missed measurements by more, nearly always falling short, and sometimes had the wrong sign.", "Doping only moves the Fermi level in the static crystal's bands, which is crude at 10²¹ per cm³. Phonon drag and polarons are left out, and whether the crystal can be so doped or so heated isn't calculated.", "The remaining notes are on the crystal's structure and ground state.", "The gap of a halide in r²SCAN+rVV10 is typically 25 to 35% too narrow, by our tests."], "caution": "Some of these results are doubtful; see the notes after them.", "structure": {"cell": {"a": 10.805}, "sites": [["Cs", "8c", 0.25, 0.25, 0.25], ["K", "4a", 0, 0, 0], ["Sc", "4b", 0.5, 0.5, 0.5], ["Cl", "24e", 0.2708, 0, 0]], "relaxed_in": "r²SCAN+rVV10", "starting_structure": "a calculated one from the Materials Project"}, "values": {"net_doping_per_cm3": [1e+18, 1e+19, 1e+20, 1e+21], "seebeck_coefficient_microvolt_per_K": {"300 K": [743, 545, 347, 153], "600 K": [798, 599, 401, 202], "900 K": [831, 632, 434, 236]}, "seebeck_coefficient_with_scattering_by_density_of_states_microvolt_per_K": {"300 K": [688, 491, 297, 126], "600 K": [768, 569, 371, 176], "900 K": [806, 608, 409, 212]}, "conductivity_over_relaxation_time_1e18_per_ohm_m_s": {"300 K": [0.0092, 0.092, 0.91, 8.7], "600 K": [0.0071, 0.071, 0.7, 6.6], "900 K": [0.0055, 0.055, 0.54, 5.1]}, "fermi_level_below_the_valence_band_top_eV": {"300 K": [-0.16, -0.1, -0.04, 0.04], "600 K": [-0.37, -0.25, -0.13, 0.0], "900 K": [-0.61, -0.43, -0.25, -0.06]}, "conductivity_mass_in_electron_masses": {"300 K": [3.1, 3.1, 3.1, 3.3], "600 K": [4.0, 4.0, 4.0, 4.3], "900 K": [5.2, 5.2, 5.2, 5.5]}, "seebeck_mass_in_electron_masses": {"300 K": [6.9, 6.9, 6.9, 6.3], "600 K": [5.3, 5.3, 5.2, 4.9], "900 K": [4.5, 4.5, 4.5, 4.3]}, "highest_power_factor_over_relaxation_time_1e10_W_per_m_K2_s": {"300 K": 21, "600 K": 27, "900 K": 28}, "doping_at_that_power_factor_per_cm3": {"300 K": 8e+20, "600 K": 1e+21, "900 K": 1e+21}, "seebeck_coefficient_at_that_power_factor_microvolt_per_K": {"300 K": 176, "600 K": 202, "900 K": 236}, "gap_of_these_bands_eV": 5.68}, "ground_state": {"method": "r²SCAN+rVV10", "program": "dft", "energy_above_hull_meV_per_atom": 0, "magnetic_order": "none"}, "notes_on_the_results": {"notes": ["The bands are r²SCAN's, corrected by a fit to HSE06's own levels at 25 k-points. Near the edges the fit misses a point that is left out of it by about 1 meV, on average.", "The bands have a gap of 5.68 eV, against a gap of 4.54 eV in r²SCAN with spin–orbit coupling.", "Within 0.3 eV of their top, the valence bands have maxima at Γ (one valley, shared by 2 bands), at Γ (one valley, 0.07 eV lower) and at Γ (one valley, shared by 2 bands, 0.21 eV lower).", "The highest power factor is sought among the dopings of 10¹⁷ to 10²¹ per cm³ that give the coefficient the carriers' own sign, and leave the Fermi level within 0.5 eV of the gap. At 600 and 900 K it is still rising at one of those limits."]}, "run_times": {"this_property": ["r²SCAN single point, 2 runs (10 atoms): 6 s (3×3×3 k-mesh) and 8 s (5×5×5 k-mesh) on 4 vCPUs (AMD EPYC).", "r²SCAN single point with band energies, 2 runs (10 atoms, 3×3×3 k-mesh): 6 s (bands at 6 k-points) and 9 s (bands at 21 k-points) on 4 vCPUs (AMD EPYC).", "r²SCAN+SOC single point with band energies, 2 runs (10 atoms, 3×3×3 k-mesh): 9 s (bands at 10 k-points) and 15 s (bands at 38 k-points) on 16 vCPUs (AMD EPYC).", "r²SCAN+SOC single point with band energies, 2 runs (10 atoms, 3×3×3 k-mesh): 11 s (bands at 3 k-points) and 14 s (bands at 5 k-points) on 4 vCPUs (AMD EPYC).", "Gaussian-process model of a hybrid's correction to the bands, 3 runs: 1 to 2 s each on 4 vCPUs (AMD EPYC), summing to 4 s.", "HSE06+SOC single point with band energies (10 atoms, 16 k-points, bands at 22 k-points, light settings): 71 s on 16 vCPUs (AMD EPYC).", "BoltzTraP2, band interpolation and Boltzmann transport (10 atoms, 12 bands, 29 irreducible k-points): 6 s on 4 vCPUs (AMD EPYC).", "BoltzTraP2, band interpolation and search for valleys (10 atoms, 12 bands, 29 irreducible k-points): 3 s on 4 vCPUs (AMD EPYC).", "Together these used 30 vCPU-minutes."]}}